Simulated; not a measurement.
{"formula": "Sc2TeS", "space_group": "R3m", "property": "surface energy and work function", "of": {"face": "(0 0 0 1)", "terminations": ["half a plane of Te, with Sc at 2.01 Å beneath it as cut", "half a plane of Te, with Sc at 1.96 Å beneath it as cut"]}, "method": {"name": "r²SCAN on a slab", "program": "dft", "known_error": "In our r²SCAN tests, work functions were 0.2 eV too low on average and up to 0.7 (37 faces of 16 crystals), and five elements' mean surface energies within 21% of measurement; compounds' are untested."}, "notes": ["The surface stress is rough: in our test on one face of a metal, it went from 0.8 to 1.9 N/m with the mesh and the thickness.", "The cut leaves half of one plane on each side, and a face that ends in a whole plane can have very different values.", "The cut breaks 23.9 Sc–Te (2.95 to 2.98 Å) bonds per nm², for the two new faces together.", "The slab's two sides differ, so its energy and stress are their means, and any pair of numbers is in the order of the terminations.", "The slab is bare and stoichiometric. A learned potential (PET-OMat) chose its cut and starting positions, from which r²SCAN relaxed it, with its middle held. A reconstruction may have been missed, and no other thickness was tried.", "The values leave out spin–orbit coupling."], "caution": "The crystal's structure or ground state is in some doubt; see the notes after the results.", "structure": {"cell": {"a": 3.809, "c": 20.165}, "sites": [["Sc", "3a", 0, 0, 0], ["Sc", "3a", 0, 0, 0.197], ["Te", "3a", 0, 0, 0.4306], ["S", "3a", 0, 0, 0.6013]], "relaxed_in": "r²SCAN", "starting_structure": "a calculated one from the Alexandria database", "slab": {"atoms": 16, "thickness_A": 13.4, "surface_cell": {"a": 3.81, "b": 6.6, "gamma": 90.0}}}, "values": {"mean_surface_energy_J_per_m2": 0.98, "work_function_eV": [4.58, 4.64], "mean_tensile_surface_stress_averaged_over_directions_N_per_m": 0.5, "outer_atoms_move_out_from_slab_middle_A": [{"Te": -0.06}, {"Te": 0.0}]}, "ground_state": {"method": "r²SCAN", "program": "dft", "energy_above_hull_meV_per_atom": 41, "magnetic_order": "none"}, "notes_on_the_results": {"notes": ["The remaining notes are on the crystal's structure and ground state.", "The crystal lies 41 meV per atom above another structure of this formula, one built by analogy with a form of Sc₂CTe, in space group P6_3/mmc.", "The ground state's bands, in r²SCAN, touch or overlap only slightly, and that functional can close a real gap."]}, "run_times": {"this_property": ["The learned potential PET-OMat, first guess at the structure, which DFT may not use (4 atoms): 6 s on 4 vCPUs (Intel Xeon).", "The learned potential PET-OMat, screening and relaxations of candidate slabs, 3 runs (at most 112 atoms): from 18 s (1 face) to 1.7 min (12 faces) on 16 vCPUs (Intel Xeon), summing to 2.4 min.", "r²SCAN relaxation in a fixed cell, 3 runs (cell with vacuum): from 34 s (16 atoms, 60 k-points, 6 steps) to 54 s (24 atoms, 50 k-points, 5 steps) on 16 vCPUs (AMD EPYC), summing to 2.2 min.", "r²SCAN single point, 4 runs: from 24 s (16 atoms, 135 k-points, cell with vacuum) to 58 s (24 atoms, 105 k-points, cell with vacuum) on 16 vCPUs (AMD EPYC), summing to 2.9 min.", "r²SCAN single point, 2 runs (4 atoms): 59 s (2,520 k-points) and 71 s (2,730 k-points) on 4 vCPUs (AMD EPYC).", "Together these used 2.1 vCPU-hours.", "These runs were for 3 cuts of its faces together."]}}